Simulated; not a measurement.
{"series": "A molecule breaks one of a surface atom's bonds (the proton's relay: a group of the surface; the surface: amorphous Si₂N₂O with 1.7 NH₂, 3.4 OH and 3.4 NH per nm²; the site: 1; the bond: to *O (a back bond); the atom's end groups: (OH); the atom's bonds to the solid: 3)", "what_changes": "the etchant", "about": "These values are gathered from the members' own records, and the series may have further members that aren't given here. A pair of members is compared in the methods that have both. The methods disagree on it if two put it in opposite orders, each by more than any stated margin, and it's otherwise too close to tell if one is within that margin. Signs are counted likewise. A percentage is null where the mean size is within the margin. Agreement between methods doesn't show that they're right.", "quantities": [{"quantity": "the adsorption energy, in eV", "methods_and_checks": ["Plane-wave PAW DFT on slabs in VASP 6.6.1, with no zero-point terms. A learned potential proposed the structures, r²SCAN+rVV10 converged them, and any other method is a single point on those. Where 17 saddles from the same search were set against experiments, mostly for small molecules on silicon and metals, r²SCAN+rVV10's energy from the gas was off by 0.38 eV on average (70% of their mean size), and too low in 16. Against seven measured activation energies of eliminations from silanes, halodisilanes and germanes in the gas, r²SCAN+rVV10 with zero-point terms was off by 0.18 eV on average (8%), and missed our mark on the changes between like reactions (0.28 eV off, or about 100% of their mean size). On those molecules ωB97M-V (7%) and CCSD(T) (5%) met our marks. The highest step of one atom's removal didn't predict the measured activation energies of eight whole etches of Si and SiO₂, and missed our mark. Three of those, all by halogens or their atoms, had a stage for which no path to a stable product was found, and the other five were off by 0.8 eV on average (about 80%). These checks, and any counts of repeated searches, are from calculations in our DFT code, another code. The quickest 26 of 28 steps that were searched afresh in both codes had the same sort of outcome, though in one a search found only a part of the path. Their r²SCAN+rVV10 barriers and other energies differed by a mean 0.018 eV (under 2%), and by at most 0.05 eV but for two reaction energies (0.13 and 0.28 eV), whose searches probably found different products. The other 2 weren't compared. RPBE has no dispersion term, so can put a state that dispersion binds, as it does a large adsorbed molecule, far too high. The methods' agreement is therefore also counted without it."], "members": [{"member": "HF", "note": "Its own record lists a doubt. Its path starts with one bond already parted, for which no saddle was located.", "r²SCAN+rVV10": -0.87, "HSE06-D3(BJ)": -0.8, "rev-vdW-DF2": -0.81, "RPBE": -0.48}, {"member": "H₂O", "note": "Its own record lists a doubt.", "r²SCAN+rVV10": -0.92, "HSE06-D3(BJ)": -0.87, "rev-vdW-DF2": -0.85, "RPBE": -0.3}], "agreement": {"margin": 0.03, "all methods but RPBE": {"on_each_member's_sign": {"agree": 2, "disagree": 0}, "on_each_pair's_order": {"agree": 1, "disagree": 0}}, "all methods": {"on_each_member's_sign": {"agree": 2, "disagree": 0}, "on_each_pair's_order": {"agree": 0, "disagree": 1}}, "HSE06-D3(BJ) against r²SCAN+rVV10": {"on_each_member's_sign": {"agree": 2, "disagree": 0}, "on_each_pair's_order": {"agree": 1, "disagree": 0}, "mean_difference": 0.06, "mean_absolute_difference_as_percent_of_the_mean_size": 6.7, "mean_absolute_difference_in_changes_between_members_as_percent_of_their_mean_size": 40.0}, "rev-vdW-DF2 against r²SCAN+rVV10": {"on_each_member's_sign": {"agree": 2, "disagree": 0}, "on_each_pair's_order": {"agree": 1, "disagree": 0}, "mean_difference": 0.065, "mean_absolute_difference_as_percent_of_the_mean_size": 7.3, "mean_absolute_difference_in_changes_between_members_as_percent_of_their_mean_size": 20.0}, "RPBE against r²SCAN+rVV10": {"on_each_member's_sign": {"agree": 2, "disagree": 0}, "on_each_pair's_order": {"agree": 0, "disagree": 1}, "mean_difference": 0.505, "mean_absolute_difference_as_percent_of_the_mean_size": 56.4, "mean_absolute_difference_in_changes_between_members_as_percent_of_their_mean_size": 460.0}}}, {"quantity": "the reaction energy, in eV", "methods_and_checks": ["Plane-wave PAW DFT on slabs in VASP 6.6.1, with no zero-point terms. A learned potential proposed the structures, r²SCAN+rVV10 converged them, and any other method is a single point on those. Where 17 saddles from the same search were set against experiments, mostly for small molecules on silicon and metals, r²SCAN+rVV10's energy from the gas was off by 0.38 eV on average (70% of their mean size), and too low in 16. Against seven measured activation energies of eliminations from silanes, halodisilanes and germanes in the gas, r²SCAN+rVV10 with zero-point terms was off by 0.18 eV on average (8%), and missed our mark on the changes between like reactions (0.28 eV off, or about 100% of their mean size). On those molecules ωB97M-V (7%) and CCSD(T) (5%) met our marks. The highest step of one atom's removal didn't predict the measured activation energies of eight whole etches of Si and SiO₂, and missed our mark. Three of those, all by halogens or their atoms, had a stage for which no path to a stable product was found, and the other five were off by 0.8 eV on average (about 80%). These checks, and any counts of repeated searches, are from calculations in our DFT code, another code. The quickest 26 of 28 steps that were searched afresh in both codes had the same sort of outcome, though in one a search found only a part of the path. Their r²SCAN+rVV10 barriers and other energies differed by a mean 0.018 eV (under 2%), and by at most 0.05 eV but for two reaction energies (0.13 and 0.28 eV), whose searches probably found different products. The other 2 weren't compared. RPBE has no dispersion term, so can put a state that dispersion binds, as it does a large adsorbed molecule, far too high. The methods' agreement is therefore also counted without it."], "members": [{"member": "HF", "note": "Its own record lists a doubt. It's to the lowest product found. The path's own is -0.56 eV in r²SCAN+rVV10. ", "r²SCAN+rVV10": -0.85, "HSE06-D3(BJ)": -0.71, "rev-vdW-DF2": -0.73, "RPBE": -0.52}, {"member": "H₂O", "note": "Its own record lists a doubt. It's to the lowest product found. The path's own is -0.32 eV in r²SCAN+rVV10.", "r²SCAN+rVV10": -0.52, "HSE06-D3(BJ)": -0.41, "rev-vdW-DF2": -0.44, "RPBE": -0.15}], "agreement": {"margin": 0.03, "all methods but RPBE": {"on_each_member's_sign": {"agree": 2, "disagree": 0}, "on_each_pair's_order": {"agree": 1, "disagree": 0}}, "all methods": {"on_each_member's_sign": {"agree": 2, "disagree": 0}, "on_each_pair's_order": {"agree": 1, "disagree": 0}}, "HSE06-D3(BJ) against r²SCAN+rVV10": {"on_each_member's_sign": {"agree": 2, "disagree": 0}, "on_each_pair's_order": {"agree": 1, "disagree": 0}, "mean_difference": 0.125, "mean_absolute_difference_as_percent_of_the_mean_size": 18.2, "mean_absolute_difference_in_changes_between_members_as_percent_of_their_mean_size": 9.1}, "rev-vdW-DF2 against r²SCAN+rVV10": {"on_each_member's_sign": {"agree": 2, "disagree": 0}, "on_each_pair's_order": {"agree": 1, "disagree": 0}, "mean_difference": 0.1, "mean_absolute_difference_as_percent_of_the_mean_size": 14.6, "mean_absolute_difference_in_changes_between_members_as_percent_of_their_mean_size": 12.1}, "RPBE against r²SCAN+rVV10": {"on_each_member's_sign": {"agree": 2, "disagree": 0}, "on_each_pair's_order": {"agree": 1, "disagree": 0}, "mean_difference": 0.35, "mean_absolute_difference_as_percent_of_the_mean_size": 51.1, "mean_absolute_difference_in_changes_between_members_as_percent_of_their_mean_size": 12.1}}}]}